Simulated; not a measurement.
{"formula": "RbScHBP2O9", "space_group": "P-1", "property": "band gap under pressure", "method": {"name": "r²SCAN, from cells of slightly less and more volume with the shape and atoms relaxed, at 0 K", "program": "dft", "known_error": "In our tests of r²SCAN on nine mostly stiff crystals without moments, the gap's dE/d ln V was on average 1.0 eV from the measured one and its dE/dP 7 meV per GPa, though a soft crystal's error per GPa can be many times that."}, "notes": ["The remaining notes are on the crystal's structure and ground state.", "The gap in r²SCAN is typically 20 to 30% too narrow, by our tests."], "structure": {"cell": {"a": 5.34, "b": 8.437, "c": 8.39, "alpha": 87.62, "beta": 80.13, "gamma": 86.71}, "sites": [["Rb", "2i", 0.2231, 0.324, 0.1215], ["Sc", "2i", 0.2178, 0.8072, 0.2005], ["H", "2i", 0.0928, 0.8713, 0.5213], ["B", "2i", 0.3862, 0.7248, 0.5633], ["P", "2i", 0.2883, 0.9403, 0.8049], ["P", "2i", 0.3103, 0.4187, 0.6969], ["O", "2i", 0.042, 0.9987, 0.7445], ["O", "2i", 0.0664, 0.3556, 0.7912], ["O", "2i", 0.2151, 0.799, 0.4589], ["O", "2i", 0.2241, 0.8289, 0.954], ["O", "2i", 0.2486, 0.5982, 0.6649], ["O", "2i", 0.3777, 0.338, 0.531], ["O", "2i", 0.4488, 0.0733, 0.8381], ["O", "2i", 0.458, 0.8415, 0.6686], ["O", "2i", 0.468, 0.6029, 0.2101]], "relaxed_in": "r²SCAN", "starting_structure": "a measured one from the Crystallography Open Database"}, "values": {"gap_slope_with_pressure_meV_per_GPa": 60.2, "gap_slope_with_log_volume_eV": -3.39, "least_direct_gap_slope_with_log_volume_eV": -3.64, "hydrostatic_bulk_modulus_GPa": 56.3}, "ground_state": {"method": "r²SCAN", "program": "dft", "energy_above_hull_meV_per_atom": 0, "band_gap_eV": 5.55, "magnetic_order": "none"}, "notes_on_the_results": {"notes": ["With 2% less and more volume (steps of 0.02 in ln V), and the shape and atoms relaxed, the pressure changes by +1.18 and −1.07 GPa, which is a bulk modulus of 56.3 GPa. Each 1% of volume changes a by 0.28%, b by 0.43% and c by 0.30%, and the angles too.", "The r²SCAN gap changes by +67 meV when squeezed and by −69 meV when stretched, so dE/d ln V is −3.39 eV and dE/dP is 60.2 meV per GPa.", "The least direct gap changes by +71 meV when squeezed and by −75 meV when stretched, so its dE/d ln V is −3.64 eV and its dE/dP is 64.5 meV per GPa."]}, "run_times": {"this_property": ["r²SCAN relaxation in a fixed cell, 11 runs (30 atoms, 112 k-points): from 35 s (4 steps) to 86 s (8 steps) on 16 vCPUs (AMD EPYC), summing to 9.4 min.", "r²SCAN single point with band energies, 3 runs (30 atoms, 32 k-points, bands at 69 k-points): 15 to 16 s each on 16 vCPUs (AMD EPYC), summing to 47 s.", "Together these used 2.7 vCPU-hours."]}}